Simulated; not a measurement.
{"formula": "Co2O(PO4)", "space_group": "I4_1/amd", "property": "magnetic ground state among collinear orders", "method": {"name": "r²SCAN+U (U = 2.3 eV on Co)", "program": "dft", "known_error": "On oxides and halides with a U in our tests, it told rightly whether a magnet has a net moment or is an antiferromagnet in 158 of 184, missed measured ordered moments by 0.3 μB on average, and gave an order to 10 of 11 that really have none."}, "notes": ["The moments are spins alone, and a site's is that within a sphere whose radius is about 0.4 of its atom's shortest bond.", "A label such as O2 counts that element's sites, in the structure's order.", "A real form can lie above another if it is made at high pressure or temperature. DFT can also misrank two forms, as r²SCAN puts rutile above anatase, and hcp Co above bcc."], "caution": "Some of these results are doubtful; see the notes after them.", "structure": {"origin_choice": 2, "cell": {"a": 5.371, "c": 12.04}, "sites": [["Co", "8c", 0, 0, 0], ["P", "4b", 0, 0.25, 0.375], ["O", "4a", 0, 0.75, 0.125], ["O", "16h", 0, 0.0099, 0.3058]], "relaxed_in": "r²SCAN+U (U = 2.3 eV on Co)", "starting_structure": "a calculated one from the Materials Project"}, "values": {"magnetic_order": "antiferromagnetic", "kind_of_order_is_decided_in_this_method": true, "net_moment_μB_per_formula_unit": 0.0, "site_moments_μB": {"Co": [2.59, -2.59], "O2": [0.05, -0.05]}, "list_of_orders": [{"order": "the ground state's order (spins opposed in none of the Co–Co pairs at 2.69 Å and all at 3.54 Å)", "energy_meV_per_magnetic_atom": -23}, {"order": "spins opposed in all of the Co–Co pairs at 2.69 Å and half at 3.54 Å", "energy_meV_per_magnetic_atom": -8.6}, {"order": "spins opposed in half of the Co–Co pairs at 2.69 Å and half at 3.54 Å", "energy_meV_per_magnetic_atom": -8.3}, {"order": "parallel spins", "energy_meV_per_magnetic_atom": 0}]}, "ground_state": {"method": "r²SCAN+U", "program": "dft", "energy_above_hull_meV_per_atom": 43}, "notes_on_the_results": {"notes": ["By their coarse meshes of k-points, the list's energies can be several meV off.", "One compound that might be among its lowest competing phases, Co₆(P₃O₁₀)(P₂O₇)₂ (from the Materials Project, space group P2_1/m, with 74 atoms in its primitive cell), went uncalculated, so the energy above the hull may be too low.", "Another structure of this formula, one from the Materials Project in space group C2/c, lies 23 meV per atom below the crystal.", "Spins are parallel out to 2.69 Å, and opposed in all of the Co–Co pairs at 3.56 Å. The spins form alternating (001) layers, 3.0 Å apart.", "This is the lowest state found from nine collinear starts. The list's distances and energies, per Co, are from rougher runs with fewer k-points, on the structure relaxed from parallel spins. With the two compared states relaxed and with the full k-points, this state lies 25 meV per Co below parallel spins. The list leaves out further states, from +6.9 up.", "The electrons with a U may settle in several states, and this is the lowest that a search found in this cell. A run that starts from free atoms' orbitals, with high parallel spins, ends instead in another metallic state. Before DFT's relaxation, which may have begun from a structure that a learned potential had relaxed, that lies 26 meV per atom above the lowest state that a search of the orbitals finds.", "The crystal comes out as a metal with its U, which suits insulators: a U favours moments, and an order of charges or orbitals that would open a gap can be missed."]}}